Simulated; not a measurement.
{"material": "Hf0.5Zr0.5O2 with Y on 6.25% of the cation sites and Ta on 6.25% of the cation sites, as a (001) film at 0% biaxial strain", "wanted": "its permittivity, stiffness and piezoelectric constants", "series": ["Fluorite oxides with 2 Y on cation sites and 2 Ta on cation sites, in a cell of 32 formula units, as a (001) film at 0% strain: the host changes", "Hf0.5Zr0.5O2 with 2 X on cation sites and 2 Ta on cation sites, in a cell of 32 formula units, as a (001) film at 0% strain: the element X changes", "Hf0.5Zr0.5O2 with 2 Y on cation sites and 2 Ta on cation sites, in a cell of 32 formula units, as a (001) film: the strain changes"], "method": "Plane-wave PAW DFT in our DFT code, at 0 K, in a neutral periodic cell of 32 formula units, Hf14Zr14Y2Ta2O64, with a smooth cutoff centred at 570 eV (510 in HSE06). Structures were searched with the learned potential PET-MAD, and relaxed on the forces of r²SCAN+rVV10. The cations are in one fixed quasi-random arrangement. The search for the tetragonal phase leans against forms in which Hf and Zr lose their eighth bond, so such a form can lie lower. The film is a bulk cell with no surfaces, whose plane is held at this strain from the same composition's stress-free polar phase (positive is tensile). It can stretch and shear out of that plane. The other phases are clamped to that plane, each in the lowest of the orientations that fit it best. One that wasn't found may last in an orientation that fits less well. Values in r²SCAN, PBEsol and LDA are each relaxed again in that functional, on its own lattice. Gaps are between the last filled and the first empty level on four k-points that include Γ, after a search for lower electronic states, and HSE06's are on the r²SCAN+rVV10 structures. Optical permittivities and Born charges are by perturbation theory, on k-points that our DFT code refines. The ions' harmonic response, the stiffness and the Berry phases are by finite differences on the k-point (¼, ¼, ¼).", "definitions": "Permittivities are relative and at fixed strain, stiffnesses are at fixed field, and piezoelectric constants are the proper ones. All are those of one domain, with no part from moving walls, hopping defects or a change of phase. Axes 1, 2 and 3 are x, y and z, which lie along or near each cell's a, b and c. In the polar phase a is the long axis, and c points along the polarisation as counted from the fluorite structure. The tetragonal phase has a cell like the fluorite's, and its fourfold axis is that of its largest shift, which is usually a. d33f is along the normal of the film, with the plane across it clamped. A mean is a third of the trace. Stiffnesses are the slopes of the stress in the strained state, and C13 is that of σ3. The effective polar frequency is that at which one vibration with all the Born charges' strength would give the ions' part of the permittivity. The shifts are means along axis 3, for a field or a strain along it, and linearity is tested only there. Coordinations are Hoppe's effective ones.", "known_errors": ["Mean errors of r²SCAN+rVV10 against measurements at room temperature, with marks that were set beforehand: monoclinic and polar fluorites' static permittivity, 17% on 4 values (mark 25%); bulk yttria-stabilised zirconia's static permittivity, 21% on 4 values (mark 20%) and 44% on 1 change with doping, which misses; doped tetragonal and cubic films' static permittivity, 41% on 6 values (mark 25%), which misses; yttria-stabilised zirconia's optical permittivity, 9% on 1 value (mark 10%).", "For HfO2 and its alloys alone, the sizes were off by these amounts: static permittivity −31 to +145% (8 values).", "For ZrO2 and its alloys alone, the sizes were off by these amounts: static permittivity −11 to +27% (6 values); optical permittivity +9% (1 value).", "Laboratories differ by up to about half on these permittivities. Stiffnesses, piezoelectric constants, strained films and uncompensated vacancies weren't checked against measurements.", "Against denser k-meshes, in one or two doped cells, the semilocal permittivities, stiffnesses and e33 moved by 0.2% at most, and the shears' e by under 2%, but the one k-point splits tetragonal HfO2's two equal principal values by up to 6%.", "In 16 polar cells VASP, along our DFT code's patterns of shifts, differed on average by 2.9% in the ions' part of ε33, 3.7% in e33 and 0.6% in C33.", "In 3 doped hafnias, the standard deviation between two or three quasi-random arrangements was 0 to 2% in the monoclinic phase's mean static permittivity, 1 to 5% in the polar one's, 18 to 39% in the tetragonal one's and 7 to 43% in e33.", "In 5 doped zirconias, the standard deviation between two or three quasi-random arrangements was 0 to 1% in the monoclinic phase's mean static permittivity, 1 to 10% in the polar one's, 2 to 7% in the tetragonal one's and 3 to 32% in e33."], "doubts": ["Some of these results are doubtful; see the notes after them."], "phases": {"polar orthorhombic (Pca2₁)": {"mean_static_permittivity": {"r²SCAN+rVV10": 23.5, "r²SCAN": 24.3, "PBEsol": 24.8, "LDA": 23.3}, "static_permittivity_normal_to_the_film": {"r²SCAN+rVV10": 24.3, "r²SCAN": 25.2, "PBEsol": 25.1, "LDA": 23.5}, "static_permittivity_11_22_33": {"r²SCAN+rVV10": [20.5, 25.6, 24.3], "r²SCAN": [21.0, 26.7, 25.2], "PBEsol": [21.8, 27.6, 25.1], "LDA": [20.6, 25.7, 23.5]}, "mean_optical_permittivity": {"r²SCAN+rVV10": 4.9, "r²SCAN": 4.88, "PBEsol": 5.34, "LDA": 5.34}, "e33_C_per_m2": {"r²SCAN+rVV10": -1.55, "r²SCAN": -1.41, "PBEsol": -1.45, "LDA": -1.63}, "e31_C_per_m2": {"r²SCAN+rVV10": -1.69, "r²SCAN": -2.0, "PBEsol": -1.61, "LDA": -1.27}, "e32_C_per_m2": {"r²SCAN+rVV10": -1.63, "r²SCAN": -1.65, "PBEsol": -1.55, "LDA": -1.49}, "e15_C_per_m2": {"r²SCAN+rVV10": -0.24, "r²SCAN": -0.31, "PBEsol": -0.24, "LDA": -0.16}, "e24_C_per_m2": {"r²SCAN+rVV10": 0.71, "r²SCAN": 0.7, "PBEsol": 0.75, "LDA": 0.77}, "d33f_pm_per_V": {"r²SCAN+rVV10": -4.11, "r²SCAN": -3.72, "PBEsol": -3.99, "LDA": -4.34}, "C11_C22_C33_GPa": {"r²SCAN+rVV10": [380, 397, 383], "r²SCAN": [354, 394, 386], "PBEsol": [367, 381, 369], "LDA": [406, 401, 381]}, "C23_C13_C12_GPa": {"r²SCAN+rVV10": [129, 114, 149], "r²SCAN": [128, 104, 136], "PBEsol": [128, 114, 146], "LDA": [136, 131, 167]}, "C44_C55_C66_GPa": {"r²SCAN+rVV10": [90, 91, 130], "r²SCAN": [88, 84, 124], "PBEsol": [84, 85, 123], "LDA": [89, 94, 134]}, "gap_eV": {"r²SCAN+rVV10": 4.19, "r²SCAN": 4.19, "PBEsol": 3.69, "LDA": 3.69, "HSE06": 5.33}, "lattice_constants_A": {"r²SCAN+rVV10": [5.255, 5.05, 5.073], "r²SCAN": [5.273, 5.061, 5.089], "PBEsol": [5.247, 5.044, 5.066], "LDA": [5.202, 5.007, 5.024]}, "what_explains_them_in_r²SCAN+rVV10": {"angles_deg": [89.7, 89.9, 90.0], "volume_per_cation_site_A3": 33.66, "density_g_per_cm3": 8.231, "by_element": {"Y": {"coordination": 6.8, "bond_A": 2.259, "bader_charge_e": 2.25, "mean_born_charge_e": 4.01, "shift_against_O_pm_per_MV_per_cm": 0.86, "shift_against_O_pm_per_percent_of_strain": -1.65}, "Hf": {"coordination": 6.7, "bond_A": 2.132, "bader_charge_e": 2.73, "mean_born_charge_e": 5.25, "shift_against_O_pm_per_MV_per_cm": 0.78, "shift_against_O_pm_per_percent_of_strain": -1.1}, "Zr": {"coordination": 6.7, "bond_A": 2.146, "bader_charge_e": 2.69, "mean_born_charge_e": 5.34, "shift_against_O_pm_per_MV_per_cm": 0.81, "shift_against_O_pm_per_percent_of_strain": -1.11}, "Ta": {"coordination": 6.6, "bond_A": 2.046, "bader_charge_e": 3.04, "mean_born_charge_e": 6.23, "shift_against_O_pm_per_MV_per_cm": 0.7, "shift_against_O_pm_per_percent_of_strain": -1.01}, "O": {"coordination": 3.4, "bond_A": 2.135, "bader_charge_e": -1.35, "mean_born_charge_e": -2.64}}, "mean_stress_in_the_plane_GPa": 0.0, "anions'_mean_polar_shift_A": 0.285, "effective_polar_frequency_per_cm": 304, "ions'_part_of_the_permittivity_33": {"linear": 19.5, "between fields of ±1 MV/cm": 19.5}, "with_the_ions_clamped": {"e33_C_per_m2": 0.64, "C33_GPa": 437}, "ions'_part_of_e33_C_per_m2": {"linear": -2.18, "between strains of ±0.5%": -2.19}}}, "tetragonal (P4₂/nmc)": {"orientation": "It has its fourfold axis in the film's plane.", "mean_static_permittivity": {"r²SCAN+rVV10": 64.0, "r²SCAN": 51.5, "PBEsol": 70.2, "LDA": 60.2}, "static_permittivity_normal_to_the_film": {"r²SCAN+rVV10": 95.7, "r²SCAN": 70.6, "PBEsol": 104.7, "LDA": 87.5}, "static_permittivity's_principal_values": {"r²SCAN+rVV10": [19.4, 76.4, 96.4], "r²SCAN": [19.4, 63.3, 71.8], "PBEsol": [20.6, 78.6, 111.4], "LDA": [20.8, 71.9, 87.9]}, "mean_optical_permittivity": {"r²SCAN+rVV10": 4.89, "r²SCAN": 4.85, "PBEsol": 5.33, "LDA": 5.36}, "gap_eV": {"r²SCAN+rVV10": 4.42, "r²SCAN": 4.5, "PBEsol": 3.9, "LDA": 3.82, "HSE06": 5.56}, "lattice_constants_A": {"r²SCAN+rVV10": [5.255, 5.05, 5.077], "r²SCAN": [5.273, 5.061, 5.098], "PBEsol": [5.247, 5.044, 5.068], "LDA": [5.202, 5.007, 5.021]}, "share_of_Hf_and_Zr_with_eight_bonds_of_those_that_vacancies_allow": {"r²SCAN+rVV10": 1.0, "r²SCAN": 0.75, "PBEsol": 1.0, "LDA": 1.0}, "what_explains_them_in_r²SCAN+rVV10": {"volume_per_cation_site_A3": 33.69, "density_g_per_cm3": 8.224, "by_element": {"Y": {"coordination": 7.6, "bond_A": 2.306, "bader_charge_e": 2.26, "mean_born_charge_e": 4.0, "shift_against_O_pm_per_MV_per_cm": 18.69}, "Hf": {"coordination": 6.3, "bond_A": 2.125, "bader_charge_e": 2.73, "mean_born_charge_e": 5.3, "shift_against_O_pm_per_MV_per_cm": 16.52}, "Zr": {"coordination": 6.6, "bond_A": 2.149, "bader_charge_e": 2.7, "mean_born_charge_e": 5.4, "shift_against_O_pm_per_MV_per_cm": 16.24}, "Ta": {"coordination": 4.9, "bond_A": 1.956, "bader_charge_e": 3.01, "mean_born_charge_e": 6.16, "shift_against_O_pm_per_MV_per_cm": 19.29}, "O": {"coordination": 3.1, "bond_A": 2.129, "bader_charge_e": -1.35, "mean_born_charge_e": -2.66}}, "mean_stress_in_the_plane_GPa": 0.2, "anions'_mean_tetragonal_shift_along_a_b_c_A": [0.28, 0.06, 0.03], "effective_polar_frequency_per_cm": 170, "ions'_part_of_the_permittivity_33": {"linear": 90.7, "between fields of ±1 MV/cm": 377.9}}}, "monoclinic (P2₁/c)": {"orientation": "It has its long axis (when stress-free) along the film's normal and its twofold axis in the film's plane.", "mean_static_permittivity": {"r²SCAN+rVV10": 19.0, "r²SCAN": 19.4, "PBEsol": 19.9, "LDA": 18.8}, "static_permittivity_normal_to_the_film": {"r²SCAN+rVV10": 15.7, "r²SCAN": 16.1, "PBEsol": 16.4, "LDA": 15.5}, "static_permittivity's_principal_values": {"r²SCAN+rVV10": [15.4, 20.4, 21.1], "r²SCAN": [15.8, 21.1, 21.5], "PBEsol": [16.1, 21.3, 22.2], "LDA": [15.3, 20.0, 21.2]}, "mean_optical_permittivity": {"r²SCAN+rVV10": 4.77, "r²SCAN": 4.74, "PBEsol": 5.17, "LDA": 5.18}, "gap_eV": {"r²SCAN+rVV10": 4.12, "r²SCAN": 4.09, "PBEsol": 3.56, "LDA": 3.57, "HSE06": 5.21}, "lattice_constants_A": {"r²SCAN+rVV10": [5.255, 5.05, 5.264], "r²SCAN": [5.273, 5.061, 5.297], "PBEsol": [5.247, 5.044, 5.276], "LDA": [5.202, 5.007, 5.225]}, "what_explains_them_in_r²SCAN+rVV10": {"angles_deg": [98.6, 90.0, 90.0], "volume_per_cation_site_A3": 34.54, "density_g_per_cm3": 8.023, "by_element": {"Y": {"coordination": 6.7, "bond_A": 2.247, "bader_charge_e": 2.23, "mean_born_charge_e": 3.97, "shift_against_O_pm_per_MV_per_cm": 0.42}, "Hf": {"coordination": 6.7, "bond_A": 2.127, "bader_charge_e": 2.72, "mean_born_charge_e": 5.18, "shift_against_O_pm_per_MV_per_cm": 0.43}, "Zr": {"coordination": 6.7, "bond_A": 2.14, "bader_charge_e": 2.68, "mean_born_charge_e": 5.27, "shift_against_O_pm_per_MV_per_cm": 0.45}, "Ta": {"coordination": 6.6, "bond_A": 2.045, "bader_charge_e": 3.04, "mean_born_charge_e": 6.26, "shift_against_O_pm_per_MV_per_cm": 0.43}, "O": {"coordination": 3.4, "bond_A": 2.131, "bader_charge_e": -1.35, "mean_born_charge_e": -2.61}}, "mean_stress_in_the_plane_GPa": -0.8, "effective_polar_frequency_per_cm": 343, "ions'_part_of_the_permittivity_33": {"linear": 11.2, "between fields of ±1 MV/cm": 11.2}}}}, "r²SCAN+rVV10_structure_of_the_polar_phase": {"cell_A": [[10.511, 0.0, 0.0], [0.0, 10.101, 0.0], [0.02, 0.059, 10.147]], "fractional_positions": {"Y": "0.9876 0.9926 0.9986; 0.4868 0.4959 0.4992", "Hf": "0.9830 0.9909 0.4997; 0.0150 0.7596 0.2514; 0.9840 0.4914 0.4997; 0.0167 0.2581 0.7467; 0.7326 0.7605 0.5032; 0.7346 0.2571 0.4984; 0.5146 0.7583 0.7488; 0.5159 0.7602 0.2489; 0.4837 0.4922 0.9996; 0.5145 0.2595 0.7506; 0.2640 0.9902 0.2477; 0.2337 0.7565 0.9986; 0.2324 0.7595 0.4985; 0.2328 0.2578 0.0008", "Zr": "0.0152 0.7574 0.7482; 0.9866 0.4915 0.0000; 0.0184 0.2583 0.2506; 0.7651 0.9918 0.7512; 0.7658 0.9895 0.2512; 0.7360 0.7592 0.0031; 0.7657 0.4923 0.2491; 0.7327 0.2573 0.0025; 0.4838 0.9911 0.9990; 0.4853 0.9921 0.5025; 0.2644 0.9892 0.7504; 0.2655 0.4897 0.7499; 0.2662 0.4933 0.2500; 0.2354 0.2581 0.5006", "Ta": "0.7666 0.4898 0.7508; 0.5151 0.2591 0.2513", "O": "0.8639 0.8487 0.8701; 0.8814 0.8559 0.6233; 0.8675 0.8547 0.3769; 0.8762 0.8471 0.1301; 0.9297 0.5820 0.8115; 0.8123 0.5867 0.5775; 0.9320 0.5904 0.3215; 0.8150 0.5861 0.0669; 0.8591 0.3588 0.8701; 0.8835 0.3569 0.6256; 0.8649 0.3571 0.3763; 0.8846 0.3562 0.1237; 0.9270 0.0948 0.8080; 0.8140 0.0892 0.5637; 0.9320 0.0905 0.3207; 0.8085 0.0924 0.0748; 0.6159 0.8862 0.8749; 0.6326 0.9014 0.6253; 0.6166 0.8931 0.3756; 0.6312 0.8952 0.1250; 0.6868 0.6474 0.8146; 0.5694 0.6738 0.5746; 0.6804 0.6560 0.3263; 0.5680 0.6584 0.0705; 0.6183 0.3991 0.8721; 0.6450 0.3915 0.6312; 0.6156 0.3827 0.3672; 0.6298 0.3915 0.1257; 0.6759 0.1561 0.8276; 0.5648 0.1645 0.5698; 0.6770 0.1601 0.3170; 0.5591 0.1632 0.0789; 0.3668 0.8534 0.8750; 0.3831 0.8552 0.6256; 0.3661 0.8601 0.3739; 0.3848 0.8540 0.1238; 0.4349 0.5898 0.8195; 0.3090 0.5950 0.5748; 0.4290 0.5943 0.3074; 0.3158 0.5858 0.0634; 0.3689 0.3547 0.8779; 0.3783 0.3483 0.6289; 0.3697 0.3470 0.3673; 0.3887 0.3509 0.1270; 0.4324 0.0896 0.8176; 0.3157 0.0865 0.5654; 0.4368 0.0974 0.3126; 0.3137 0.0864 0.0667; 0.1224 0.8859 0.8693; 0.1317 0.8934 0.6221; 0.1145 0.8962 0.3739; 0.1395 0.8861 0.1290; 0.1778 0.6520 0.8242; 0.0620 0.6616 0.5658; 0.1818 0.6607 0.3209; 0.0633 0.6605 0.0700; 0.1141 0.3886 0.8750; 0.1308 0.3955 0.6241; 0.1174 0.3953 0.3761; 0.1368 0.3991 0.1238; 0.1807 0.1569 0.8227; 0.0662 0.1597 0.5697; 0.1848 0.1575 0.3203; 0.0706 0.1702 0.0761"}}, "notes_on_the_results": {"doubts": ["In r²SCAN the tetragonal cell has distorted with the cell's own period, and only 75% of the Hf and Zr that could have eight bonds keep them. That can halve its permittivity. The other methods are in a less distorted form.", "The tetragonal phase's ions don't respond linearly to fields of ±1 MV/cm in r²SCAN+rVV10, so its linear values may hold only for much smaller ones."]}, "run_times": ["one phase's search with PET-MAD, and its r²SCAN+rVV10 relaxations in our DFT code, 6 runs (96 atoms): 172 to 584 s each on 8 vCPUs (AMD EPYC).", "one phase's r²SCAN+rVV10 relaxations in our DFT code as a clamped film, with starts and steps from PET-MAD, 3 runs (96 atoms): 257 to 406 s each on 8 vCPUs (AMD EPYC, Intel Xeon).", "r²SCAN+rVV10 relaxations and responses to fields and strains, for 3 phases, in our DFT code (96 atoms): 8,576 s on 16 vCPUs (Intel Xeon).", "the phases relaxed again in r²SCAN, in our DFT code, with steps from PET-MAD (96 atoms): 1,838 s on 8 vCPUs (Intel Xeon).", "r²SCAN relaxations and responses to fields and strains, for 3 phases, in our DFT code (96 atoms): 2,354 s on 16 vCPUs (Intel Xeon).", "the phases relaxed again in PBEsol, in our DFT code, with steps from PET-MAD (96 atoms): 231 s on 8 vCPUs (Intel Xeon).", "PBEsol relaxations and responses to fields and strains, for 3 phases, in our DFT code (96 atoms): 1,669 s on 16 vCPUs (AMD EPYC).", "the phases relaxed again in LDA, in our DFT code, with steps from PET-MAD (96 atoms): 178 s on 8 vCPUs (AMD EPYC).", "LDA relaxations and responses to fields and strains, for 3 phases, in our DFT code (96 atoms): 1,354 s on 16 vCPUs (AMD EPYC).", "HSE06 single points in our DFT code, with a search for lower electronic states (96 atoms): 29 s on one H100."]}